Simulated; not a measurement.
{"formula": "YNi2Sn2", "space_group": "C2/m", "property": "optical response and colour of a metal", "method": {"name": "r²SCAN", "program": "dft", "known_error": "In our tests on 21 metals, its reflectance near 633 nm missed the measured one by 4 percentage points in the median, but by 19 to 28 in copper, TiN and AuAl₂, and in an earlier test by 38 in VN."}, "notes": ["The spectrum is that of independent particles, without local fields or spin–orbit coupling. The free electrons' damping isn't calculated, but taken as 0.1 eV. The transitions between bands are smeared by 0.1 eV, and their lifetimes, which would smooth peaks and dips, are left out.", "A reflectance is a flat surface's at normal incidence, and the colour is that of its mirror reflection in daylight. They and ε are means over polarisations. The film is free-standing and has that mean ε, and the sunlight is AM1.5G. The sphere is far smaller than the wavelength, and a value for a range is a mean over photon energy. The dip is the lowest clear local minimum from 390 to 750 nm, and its place is only rough.", "The lowest plasmon is taken as the first energy at which ε₁ rises through zero with an ε₂ under 2, or under 5 if that zero is sharp. The strongest peak of energy loss can lie far higher. Over 8 eV ε₁ often grazes zero, so the plasmon can be many eV wide, and another zero could have counted. Its energy hasn't been tested against measurement."], "structure": {"cell": {"a": 10.352, "b": 4.139, "c": 4.76, "beta": 107.93}, "sites": [["Y", "2a", 0, 0, 0], ["Ni", "4i", 0.2635, 0, 0.8599], ["Sn", "4i", 0.352, 0, 0.4172]], "relaxed_in": "r²SCAN", "starting_structure": "a calculated one from the Alexandria database"}, "values": {"unscreened_plasma_energy_of_free_electrons_eV": 4.88, "least_unscreened_plasma_energy_over_polarisations_eV": 4.73, "polarisation_of_plasmon_and_onset": "none, as they are those of the mean ε", "lowest_plasmon_eV": 13.9, "interband_onset_eV": null, "reflectance_percent": {"450 nm": 45, "550 nm": 42, "633 nm": 42, "650 nm": 43}, "permittivity_at_633_nm": {"ε1": 3.1, "ε2": 12}, "dip_in_reflectance": {"wavelength_nm": 570, "reflectance_percent": 42}, "interband_ε2": {"0.5 eV": 50, "0.75 eV": 34, "1 eV": 19, "1.25 eV": 14, "1.5 eV": 12, "2 eV": 12, "3 eV": 13, "5 eV": 9.7}, "colour_CIELAB": {"L*": 71, "a*": 0, "b*": -3, "C*": 3}, "sunlight_absorbed_by_an_opaque_piece_percent": 45, "daylight_through_a_10_nm_film_percent": 33, "width_of_hyperbolic_range_eV": 0.0, "absorption_of_a_small_sphere_in_water_um2_per_um3": {"400 to 700 nm": 16, "700 to 1350 nm": 8.9}, "mean_interband_ε2_from_800_to_2500_nm": 24}, "ground_state": {"method": "r²SCAN", "program": "dft", "energy_above_hull_meV_per_atom": 43, "magnetic_order": "none"}, "notes_on_the_results": {"notes": ["The free electrons' plasma energy is 4.88 eV (5.1 along a, 4.8 along b and 4.7 perpendicular to the ab plane). The mean ε₁ first rises through zero at 1.76 eV, but with an ε₂ of 11 that is too damped to count as a plasmon. The lowest zero that is sharp, or has little loss, is the plasmon at 13.90 eV.", "Up to 8 eV, the mean ε₂ of the transitions between bands has a local peak of 14 at 2.5 eV. It is already over 1 at 0.3 eV, the lowest energy that is looked at, so no onset is given. A clear window, in which it stays under 1 just above the plasmon, is looked for only where the plasmon lies under 5 eV.", "At 633 nm, by axis, ε is −0.66 + 12i at 6° from a, 1.2 + 9.3i along b and 8.7 + 14i nearly perpendicular to the ab plane. Depending on the polarisation, the reflectance runs from 39 to 46%, a contrast of 8 points by the unrounded values.", "The absorption of a small sphere of it in water has no strong, clear peak between 0.5 and 5 eV, but rises to 54 μm² per μm³ by 5 eV. The sphere's plasmon needs ε₁ near −3.5 and a small ε₂.", "From 2.72 eV to 4.59 eV, ε₁ is negative for one polarisation and positive for another, and that is the widest of several such stretches. But to count as hyperbolic it has to be larger in size than ε₂ in both, and no such range is 0.05 eV wide. Within that stretch it comes nearest at 3.83 eV, where ε is −2.4 + 11i nearly perpendicular to the ab plane and 2.2 + 9.9i along b.", "The remaining notes are on the crystal's structure and ground state.", "Another structure of this formula, one built by analogy in space group P4/nmm, lies 29 meV per atom below the crystal."]}, "run_times": {"this_property": ["r²SCAN single point with independent-particle optics (5 atoms, 675 k-points, 83 bands, k·p interpolation between the k-points): 92 s on 4 vCPUs (Intel Xeon)."]}}